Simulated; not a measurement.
{"formula": "ScAl3", "space_group": "Pm-3m", "property": "the elastic constants, and the bulk, shear and Young's moduli", "method": {"name": "small strains, starting from the crystal as relaxed in BEEF-vdW", "program": "VASP 6.6.1", "run_in": "BEEF-vdW", "as_run": ["VASP strained the relaxed crystal, in BEEF-vdW."], "in_general": "The cell is strained slightly along each independent direction, its atoms are relaxed, and the elastic constants are read from the stresses, in the ground state's own method and magnetic order. The moduli are Hill's means for a dense polycrystal at 0 K. They say how a perfect crystal gives at first, and nothing of when it yields or breaks. Our DFT code, VASP or ABINIT gives the forces and stresses, and our own scripts fit the constants to them. Outside our DFT code they also relax the atoms, and they correct VASP's stress for its cutoff."}, "notes": ["VASP strained the relaxed crystal, in BEEF-vdW."], "values": {"bulk_modulus_in_GPa": 90, "shear_modulus_in_GPa": 73, "Young's_modulus_in_GPa": 173}, "structure": {"cell": {"a": 4.095}, "sites": [["Sc", "1a", 0, 0, 0], ["Al", "3c", 0, 0.5, 0.5]], "relaxed_in": "BEEF-vdW", "starting_structure": "a calculated one from the Materials Project"}, "notes_on_the_results": {"notes": ["Elastic constants in GPa (atoms relaxed under strains of about 2%): C₁₁ = 186, C₁₂ = 42.1, C₄₄ = 73.8.", "A polycrystal, by Hill's mean: bulk modulus 90.1 GPa, shear modulus 73.1 GPa, Young's modulus 173 GPa, Poisson's ratio 0.18."]}, "run_times": {"this_calculation": ["The learned potential PET-OMat, finite-difference Hessian to precondition DFT's relaxation, 2 runs (4 atoms): 1 s each on 4 vCPUs (AMD EPYC).", "VASP, BEEF-vdW relaxation in a fixed cell for the elastic constants, 2 runs (4 atoms, 18×18×18 k-mesh, 1 step): 1.9 to 2.2 min each on 16 vCPUs (Intel Xeon).", "Together these used 65 vCPU-minutes."]}}